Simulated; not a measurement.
{"formula": "Fe3P", "space_group": "I-4", "property": "the elastic constants, and the bulk, shear and Young's moduli", "method": {"name": "small strains, starting from the crystal as relaxed in BEEF-vdW", "program": "VASP 6.6.1", "run_in": "BEEF-vdW", "as_run": ["VASP strained the relaxed crystal, in BEEF-vdW."], "in_general": "The cell is strained slightly along each independent direction, its atoms are relaxed, and the elastic constants are read from the stresses, in the ground state's own method and magnetic order. The moduli are Hill's means for a dense polycrystal at 0 K. They say how a perfect crystal gives at first, and nothing of when it yields or breaks. Our DFT code, VASP or ABINIT gives the forces and stresses, and our own scripts fit the constants to them. Outside our DFT code they also relax the atoms, and they correct VASP's stress for its cutoff."}, "notes": ["VASP strained the relaxed crystal, in BEEF-vdW."], "structure": {"cell": {"a": 9.114, "c": 4.398}, "sites": [["Fe", "8g", 0.0293, 0.1371, 0.2432], ["Fe", "8g", 0.0798, 0.6052, 0.0132], ["Fe", "8g", 0.1707, 0.7194, 0.4909], ["P", "8g", 0.0438, 0.2086, 0.745]], "relaxed_in": "BEEF-vdW", "starting_structure": "a calculated one from the Materials Project"}, "values": {"bulk_modulus_in_GPa": null, "shear_modulus_in_GPa": null, "Young's_modulus_in_GPa": null}, "notes_on_the_results": {"notes": ["Stiffness: no result. A strained cell's calculation didn't finish."]}, "run_times": {"this_calculation": ["The learned potential PET-OMat, finite-difference Hessian to precondition DFT's relaxation (16 atoms): 17 s on 4 vCPUs (AMD EPYC).", "VASP, BEEF-vdW relaxation in a fixed cell for the elastic constants, unfinished (16 atoms, 10×10×10 k-mesh, spin-polarised): 10 h on 32 vCPUs (AMD EPYC).", "Together these used 320 vCPU-hours."]}}